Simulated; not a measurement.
{"formula": "LiErO2", "space_group": "P2_1/c", "property": "Seebeck coefficient against doping and temperature", "of": {"carriers": "holes"}, "method": {"name": "Boltzmann equation at a constant relaxation time, on r²SCAN's bands with spin–orbit coupling", "program": "VASP 6.6.1 and BoltzTraP2 26.3.1", "known_error": "In our only tests with gaps over 1 eV in r²SCAN, on three oxides and TiCoSb, whose gaps reach 2.2 eV, it fell short of all 14 measured coefficients, typically by a third."}, "notes": ["The bands are VASP's, with its own PAW files, since our DFT code can't give spin–orbit coupling with the PAW files that we made to hold 4f in the core. So their gap without the coupling can differ from the ground state's.", "BoltzTraP2 interpolated the bands from 539 k-points that symmetry leaves distinct, and misses further points near the edges by about 2 meV.", "Each mass is that of one parabolic band with as many holes and the same conductivity or Seebeck coefficient.", "While one sign of carrier conducts, the coefficient depends on how the relaxation time changes with energy, and not on its length. The second set of values has scattering in proportion to the density of states, which in doped crystals missed measurements by more, nearly always falling short, and sometimes had the wrong sign.", "Doping only moves the Fermi level in the static crystal's bands, which is crude at 10²¹ per cm³. Phonon drag and polarons are left out, and whether the crystal can be so doped or so heated isn't calculated.", "The remaining notes are on the crystal's structure and ground state.", "A real form can lie above another if it is made at high pressure or temperature. DFT can also misrank two forms, as r²SCAN puts rutile above anatase, and hcp Co above bcc.", "Er is calculated as trivalent, with its 4f electrons held in the core, so their moment and levels are left out. Its PAW file is pslibrary's, regenerated with an added f projector that was set by agreement with VASP.", "The gap in r²SCAN is usually too narrow, but the 4f levels that are left out, above all Pr's and Tb's, can really lie inside a wide gap, and make the real one narrower still."], "caution": "Some of these results are doubtful; see the notes after them.", "structure": {"cell": {"a": 6.078, "b": 6.09, "c": 6.158, "beta": 119.01}, "sites": [["Li", "4e", 0.2115, 0.1543, 0.4395], ["Er", "4e", 0.2653, 0.6302, 0.5198], ["O", "4e", 0.0453, 0.6091, 0.7361], ["O", "4e", 0.4906, 0.1692, 0.1596]], "relaxed_in": "r²SCAN", "starting_structure": "a measured one from the Crystallography Open Database"}, "values": {"net_doping_per_cm3": [1e+18, 1e+19, 1e+20, 1e+21], "seebeck_coefficient_microvolt_per_K": {"300 K": [743, 545, 351, 174], "600 K": [808, 610, 411, 212], "900 K": [832, 634, 435, 235]}, "seebeck_coefficient_with_scattering_by_density_of_states_microvolt_per_K": {"300 K": [637, 439, 250, 128], "600 K": [766, 567, 371, 188], "900 K": [806, 607, 409, 213]}, "seebeck_coefficient_by_axis_microvolt_per_K": {"best conducting": {"300 K": [738, 541, 347, 173], "600 K": [806, 608, 410, 211], "900 K": [830, 632, 433, 233]}, "second": {"300 K": [749, 551, 357, 177], "600 K": [808, 610, 412, 211], "900 K": [830, 631, 432, 232]}, "third": {"300 K": [711, 513, 317, 140], "600 K": [851, 653, 457, 277], "900 K": [938, 740, 542, 350]}}, "conductivity_over_relaxation_time_1e18_per_ohm_m_s": {"300 K": [0.018, 0.18, 1.8, 17], "600 K": [0.015, 0.15, 1.5, 15], "900 K": [0.013, 0.13, 1.3, 12]}, "conductivity_over_relaxation_time_by_axis_1e18_per_ohm_m_s": {"best conducting": {"300 K": [0.028, 0.27, 2.7, 26], "600 K": [0.023, 0.23, 2.3, 23], "900 K": [0.019, 0.19, 1.9, 18]}, "second": {"300 K": [0.025, 0.25, 2.5, 25], "600 K": [0.022, 0.22, 2.2, 21], "900 K": [0.018, 0.18, 1.8, 17]}, "third": {"300 K": [0.00091, 0.0091, 0.089, 0.72], "600 K": [0.00074, 0.0074, 0.074, 0.71], "900 K": [0.00088, 0.0089, 0.089, 0.91]}}, "fermi_level_below_the_valence_band_top_eV": {"300 K": [-0.15, -0.09, -0.03, 0.05], "600 K": [-0.36, -0.24, -0.12, 0.01], "900 K": [-0.6, -0.42, -0.24, -0.05]}, "conductivity_mass_in_electron_masses": {"300 K": [1.6, 1.6, 1.6, 1.6], "600 K": [1.8, 1.8, 1.8, 1.9], "900 K": [2.2, 2.2, 2.2, 2.3]}, "seebeck_mass_in_electron_masses": {"300 K": [6.9, 6.9, 7.1, 7.6], "600 K": [5.7, 5.7, 5.7, 5.3], "900 K": [4.6, 4.6, 4.6, 4.3]}, "highest_power_factor_over_relaxation_time_1e10_W_per_m_K2_s": {"300 K": 52, "600 K": 67, "900 K": 67}, "doping_at_that_power_factor_per_cm3": {"300 K": 1e+21, "600 K": 1e+21, "900 K": 1e+21}, "seebeck_coefficient_at_that_power_factor_microvolt_per_K": {"300 K": 174, "600 K": 212, "900 K": 235}, "gap_of_these_bands_eV": 4.83}, "ground_state": {"method": "r²SCAN", "program": "our DFT code", "energy_above_hull_meV_per_atom": 13, "magnetic_order_without_4f_moments": "none"}, "notes_on_the_results": {"notes": ["The bands have a gap of 4.83 eV, against a gap of 4.86 eV without spin–orbit coupling. The 4f electrons of Er are held in the core. That leaves out their moments, which would scatter the carriers, and their levels, which may lie in the gap and trap them.", "Within 0.3 eV of their top, the valence bands have maxima at Γ (one valley), at the zone-boundary point k = (0.5, 0, −0.5) (one valley, in one spin–orbit branch, 0.05 eV lower), at the zone-boundary point k = (0.5, 0.5, 0) (one valley, 0.07 eV lower), at the zone-boundary point k = (0.5, 0, 0) (one valley, 0.24 eV lower) and further off at other points. Here k is in the reciprocal axes of the conventional cell. Valleys with a barrier of under 15 meV between them count as one. Where the coupling parts the spins, a valley that is named for a point may lie beside it.", "The values without an axis are for grains of all orientations side by side. In so low a symmetry the axes are the conductivity's principal ones, which are found anew at each doping and temperature. It can conduct under 5% as well along the third as it does at best, so the coefficient there is of little use.", "The highest power factor is sought among the dopings of 10¹⁷ to 10²¹ per cm³ that give the coefficient the carriers' own sign, and leave the Fermi level within 0.5 eV of the gap. At 300, 600 and 900 K it is still rising at one of those limits.", "The remaining notes are on the crystal's structure and ground state.", "The crystal lies 13 meV per atom above another structure of this formula, one built by analogy with a form of LiDyO₂, in space group Pnma."]}, "run_times": {"this_property": ["VASP, r²SCAN single point (16 atoms, 3×3×3 k-mesh, light settings): 1.9 min on 4 vCPUs (AMD EPYC).", "VASP, r²SCAN single point (16 atoms, 5×5×5 k-mesh): 3.2 min on 16 vCPUs (AMD EPYC).", "VASP, r²SCAN single point with band energies (16 atoms, 48 k-points, bands at 108 k-points): 8.8 min on 16 vCPUs (AMD EPYC).", "VASP, r²SCAN+SOC single point with band energies, 3 runs (16 atoms, 48 k-points): from 24 min (bands at 64 k-points) to 68 min (bands at 245 k-points) on 16 vCPUs, summing to 2.4 h.", "BoltzTraP2, band interpolation and Boltzmann transport (16 atoms, 22 bands, 539 irreducible k-points): 10 s on 4 vCPUs (Intel Xeon).", "BoltzTraP2, band interpolation and search for valleys (16 atoms, 22 bands, 539 irreducible k-points): 5 s on 4 vCPUs (Intel Xeon).", "Together these used 42 vCPU-hours."]}}